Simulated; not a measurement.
{"material": "amorphous Y₀.₈Al₀.₂O₁.₅ on GaN", "family": "amorphous insulators on GaN and silicon carbide", "design": {"channel": "GaN", "host": "Y", "guest": "Al", "share": 0.2, "nitrogen": 0}, "what": "one periodic stack of amorphous Y₀.₈Al₀.₂O₁.₅ and GaN(0001), with two interfaces", "formula": "Al9Ga120Y35H18N120O75", "method": "Quenched from the melt with the learned potential PET-MAD, and partly relaxed in r²SCAN with the channel's inner planes held. The barriers use this stack's line-up, HSE06 edges for the channel, and dielectric-dependent PBE0 edges for the vibrating glass. The channel is two mirrored halves, whose backs are capped with hydrogen and face each other across a gap.", "check_against_measurements": {"summary": "Barriers for holes were compared with 18 photoemission values from three groups, mostly of simple oxides on GaN. A change of insulator within one group's values was 0.63 eV off, against 1.03 eV for predicting no change, but among the metal oxides alone it was hardly better than predicting no change. Barriers for electrons failed the same check (1.6 eV off, no better than no change), and oxynitrides, the interface's own dipole and the other properties are unchecked.", "properties": {"barrier for holes": {"bar": "missed, with an error in a change of 0.63 eV, where 0.5 was allowed and predicting no change gives 1.03", "least_change_taken_as_resolved": "0.65 eV"}}, "failed": {"barrier for electrons": "an error in a change of 1.63 eV, against a bar of 0.50 and 1.60 for predicting no change"}}, "known_limit": "Against 12 measured cases on GaN and SiC, ten of this method's conduction edges were within about 0.8 eV, as often high as low. MgO's was about 3 eV too low, and that of an oxide of Al and Ti 1.5 eV too high. So a change in the barrier for electrons between insulators was no better than predicting none.", "caveats": ["By our own rule, a cell is partly crystallised if its cations' strongest Bragg peak is over half a perfect crystal's. Glassy ones have 0.15 to 0.4 of it, and some lie between.", "The hybrid's gaps of these glasses can miss those of real films by about 2 eV either way. Silica's is 9.9 eV against a measured 8.9 (Afanas'ev and Stesmans, 2000), and MgO's barriers on GaN are 2.3 eV for holes and 0.1 for electrons, against a measured 1.2 and 2.8 (Supardan and colleagues, 2019)."], "quench_ps": 13.8, "partly_crystallised": false, "strongest_bragg_peak_of_the_cations": 0.252, "barriers_ev": {"electrons": 1.582, "holes": 1.358}, "r2scan_gap_at_one_k_point_ev": 2.167, "largest_force_left_ev_angstrom": 0.038, "structure_from_learned_potential": {"lattice_angstrom": [[9.567, 5.524, 0.0], [-9.567, 5.524, 0.0], [0.0, 0.0, 46.999]], "sites_fractional": [["Ga", 0.0051, 0.5081, 0.5982], ["Ga", 0.1766, 0.8423, 0.5989], ["Ga", 0.0036, 0.0042, 0.5884], ["Ga", 0.1721, 0.3392, 0.5931], ["Ga", 0.3372, 0.6706, 0.6014], ["Ga", 0.3358, 0.1712, 0.5956], ["Ga", 0.5041, 0.503, 0.5987], ["Ga", 0.6715, 0.8343, 0.6002], ["Ga", 0.51, 0.0021, 0.5979], ["Ga", 0.6647, 0.3284, 0.5973], ["Ga", 0.8355, 0.6654, 0.5973], ["Ga", 0.8382, 0.1743, 0.5956], ["N", 0.1727, 0.6733, 0.5849], ["N", 0.3418, 0.0051, 0.5838], ["N", 0.1694, 0.1699, 0.581], ["N", 0.341, 0.5087, 0.5839], ["N", 0.5048, 0.8324, 0.585], ["N", 0.5017, 0.3378, 0.5829], ["N", 0.6707, 0.6697, 0.5843], ["N", 0.8345, 0.0022, 0.5835], ["N", 0.6705, 0.1672, 0.5823], ["N", 0.8351, 0.4988, 0.584], ["N", 0.0051, 0.8359, 0.584], ["N", 0.0043, 0.3415, 0.5823], ["Ga", 0.1682, 0.6672, 0.5429], ["Ga", 0.3348, 0.0003, 0.5422], ["Ga", 0.1689, 0.1686, 0.5397], ["Ga", 0.3363, 0.5034, 0.5422], ["Ga", 0.5, 0.8325, 0.5431], ["Ga", 0.5008, 0.3348, 0.5418], ["Ga", 0.6666, 0.667, 0.5426], ["Ga", 0.8305, 0.9996, 0.5411], ["Ga", 0.6662, 0.1666, 0.5415], ["Ga", 0.8336, 0.4989, 0.5423], ["Ga", 0.0008, 0.8311, 0.5412], ["Ga", 0.9999, 0.335, 0.5413], ["N", 0.0, 0.5, 0.5281], ["N", 0.1667, 0.8333, 0.5281], ["N", 0.0, 0.0, 0.5281], ["N", 0.1667, 0.3333, 0.5281], ["N", 0.3333, 0.6667, 0.5281], ["N", 0.3333, 0.1667, 0.5281], ["N", 0.5, 0.5, 0.5281], ["N", 0.6667, 0.8333, 0.5281], ["N", 0.5, 0.0, 0.5281], ["N", 0.6667, 0.3333, 0.5281], ["N", 0.8333, 0.6667, 0.5281], ["N", 0.8333, 0.1667, 0.5281], ["Ga", 0.0, 0.5, 0.4865], ["Ga", 0.1667, 0.8333, 0.4865], ["Ga", 0.0, 0.0, 0.4865], ["Ga", 0.1667, 0.3333, 0.4865], ["Ga", 0.3333, 0.6667, 0.4865], ["Ga", 0.3333, 0.1667, 0.4865], ["Ga", 0.5, 0.5, 0.4865], ["Ga", 0.6667, 0.8333, 0.4865], ["Ga", 0.5, 0.0, 0.4865], ["Ga", 0.6667, 0.3333, 0.4865], ["Ga", 0.8333, 0.6667, 0.4865], ["Ga", 0.8333, 0.1667, 0.4865], ["N", 0.1667, 0.6667, 0.4728], ["N", 0.3333, 1.0, 0.4728], ["N", 0.1667, 0.1667, 0.4728], ["N", 0.3333, 0.5, 0.4728], ["N", 0.5, 0.8333, 0.4728], ["N", 0.5, 0.3333, 0.4728], ["N", 0.6667, 0.6667, 0.4728], ["N", 0.8333, 1.0, 0.4728], ["N", 0.6667, 0.1667, 0.4728], ["N", 0.8333, 0.5, 0.4728], ["N", 0.0, 0.8333, 0.4728], ["N", 1.0, 0.3333, 0.4728], ["Ga", 0.1667, 0.6667, 0.4312], ["Ga", 0.3333, 1.0, 0.4312], ["Ga", 0.1667, 0.1667, 0.4312], ["Ga", 0.3333, 0.5, 0.4312], ["Ga", 0.5, 0.8333, 0.4312], ["Ga", 0.5, 0.3333, 0.4312], ["Ga", 0.6667, 0.6667, 0.4312], ["Ga", 0.8333, 1.0, 0.4312], ["Ga", 0.6667, 0.1667, 0.4312], ["Ga", 0.8333, 0.5, 0.4312], ["Ga", 0.0, 0.8333, 0.4312], ["Ga", 1.0, 0.3333, 0.4312], ["N", 0.0, 0.5, 0.4176], ["N", 0.1667, 0.8333, 0.4176], ["N", 0.0, 0.0, 0.4176], ["N", 0.1667, 0.3333, 0.4176], ["N", 0.3333, 0.6667, 0.4176], ["N", 0.3333, 0.1667, 0.4176], ["N", 0.5, 0.5, 0.4176], ["N", 0.6667, 0.8333, 0.4176], ["N", 0.5, 0.0, 0.4176], ["N", 0.6667, 0.3333, 0.4176], ["N", 0.8333, 0.6667, 0.4176], ["N", 0.8333, 0.1667, 0.4176], ["Ga", 0.0, 0.5, 0.3759], ["Ga", 0.1667, 0.8333, 0.3759], ["Ga", 0.0, 0.0, 0.3759], ["Ga", 0.1667, 0.3333, 0.3759], ["Ga", 0.3333, 0.6667, 0.3759], ["Ga", 0.3333, 0.1667, 0.3759], ["Ga", 0.5, 0.5, 0.3759], ["Ga", 0.6667, 0.8333, 0.3759], ["Ga", 0.5, 0.0, 0.3759], ["Ga", 0.6667, 0.3333, 0.3759], ["Ga", 0.8333, 0.6667, 0.3759], ["Ga", 0.8333, 0.1667, 0.3759], ["N", 0.1667, 0.6667, 0.3623], ["N", 0.3333, 1.0, 0.3623], ["N", 0.1667, 0.1667, 0.3623], ["N", 0.3333, 0.5, 0.3623], ["N", 0.5, 0.8333, 0.3623], ["N", 0.5, 0.3333, 0.3623], ["N", 0.6667, 0.6667, 0.3623], ["N", 0.8333, 1.0, 0.3623], ["N", 0.6667, 0.1667, 0.3623], ["N", 0.8333, 0.5, 0.3623], ["N", 0.0, 0.8333, 0.3623], ["N", 1.0, 0.3333, 0.3623], ["H", 0.3333, 1.0, 0.3406], ["H", 0.1667, 0.1667, 0.3406], ["H", 0.3333, 0.5, 0.3406], ["H", 0.5, 0.8333, 0.3406], ["H", 0.6667, 0.6667, 0.3406], ["H", 0.6667, 0.1667, 0.3406], ["H", 0.8333, 0.5, 0.3406], ["H", 0.0, 0.8333, 0.3406], ["H", 1.0, 0.3333, 0.3406], ["Ga", 0.0047, 0.5114, 0.0002], ["Ga", 0.1654, 0.8371, 0.0014], ["Ga", 0.0027, 0.0023, 0.9999], ["Ga", 0.1614, 0.3353, 0.9992], ["Ga", 0.3361, 0.6753, 0.9987], ["Ga", 0.3315, 0.1703, 0.9972], ["Ga", 0.5009, 0.5054, 0.997], ["Ga", 0.6655, 0.8358, 0.0015], ["Ga", 0.5007, 0.0032, 1.0], ["Ga", 0.6668, 0.3414, 0.0039], ["Ga", 0.8343, 0.6717, 0.9986], ["Ga", 0.8337, 0.1784, 0.0004], ["N", 0.1711, 0.6733, 0.0144], ["N", 0.3345, 0.006, 0.0128], ["N", 0.1666, 0.1709, 0.0132], ["N", 0.3331, 0.504, 0.0115], ["N", 0.5011, 0.839, 0.0145], ["N", 0.495, 0.3375, 0.013], ["N", 0.6665, 0.6673, 0.013], ["N", 0.8359, 0.0094, 0.0124], ["N", 0.6659, 0.1705, 0.0143], ["N", 0.837, 0.5077, 0.0142], ["N", 0.9976, 0.8353, 0.0143], ["N", 0.9991, 0.3413, 0.0135], ["Ga", 0.1679, 0.6675, 0.0554], ["Ga", 0.3338, 0.0015, 0.0547], ["Ga", 0.1671, 0.1672, 0.0547], ["Ga", 0.3339, 0.5009, 0.054], ["Ga", 0.4996, 0.8338, 0.0555], ["Ga", 0.4977, 0.3338, 0.0548], ["Ga", 0.6666, 0.6656, 0.0548], ["Ga", 0.8342, 0.0015, 0.0548], ["Ga", 0.6665, 0.1662, 0.0557], ["Ga", 0.835, 0.502, 0.0555], ["Ga", 0.9992, 0.8331, 0.0554], ["Ga", 0.0002, 0.3345, 0.0552], ["N", 0.0, 0.5, 0.0689], ["N", 0.1667, 0.8333, 0.0689], ["N", 0.0, 0.0, 0.0689], ["N", 0.1667, 0.3333, 0.0689], ["N", 0.3333, 0.6667, 0.0689], ["N", 0.3333, 0.1667, 0.0689], ["N", 0.5, 0.5, 0.0689], ["N", 0.6667, 0.8333, 0.0689], ["N", 0.5, 0.0, 0.0689], ["N", 0.6667, 0.3333, 0.0689], ["N", 0.8333, 0.6667, 0.0689], ["N", 0.8333, 0.1667, 0.0689], ["Ga", 0.0, 0.5, 0.1105], ["Ga", 0.1667, 0.8333, 0.1105], ["Ga", 0.0, 0.0, 0.1105], ["Ga", 0.1667, 0.3333, 0.1105], ["Ga", 0.3333, 0.6667, 0.1105], ["Ga", 0.3333, 0.1667, 0.1105], ["Ga", 0.5, 0.5, 0.1105], ["Ga", 0.6667, 0.8333, 0.1105], ["Ga", 0.5, 0.0, 0.1105], ["Ga", 0.6667, 0.3333, 0.1105], ["Ga", 0.8333, 0.6667, 0.1105], ["Ga", 0.8333, 0.1667, 0.1105], ["N", 0.1667, 0.6667, 0.1241], ["N", 0.3333, 1.0, 0.1241], ["N", 0.1667, 0.1667, 0.1241], ["N", 0.3333, 0.5, 0.1241], ["N", 0.5, 0.8333, 0.1241], ["N", 0.5, 0.3333, 0.1241], ["N", 0.6667, 0.6667, 0.1241], ["N", 0.8333, 1.0, 0.1241], ["N", 0.6667, 0.1667, 0.1241], ["N", 0.8333, 0.5, 0.1241], ["N", 0.0, 0.8333, 0.1241], ["N", 1.0, 0.3333, 0.1241], ["Ga", 0.1667, 0.6667, 0.1658], ["Ga", 0.3333, 1.0, 0.1658], ["Ga", 0.1667, 0.1667, 0.1658], ["Ga", 0.3333, 0.5, 0.1658], ["Ga", 0.5, 0.8333, 0.1658], ["Ga", 0.5, 0.3333, 0.1658], ["Ga", 0.6667, 0.6667, 0.1658], ["Ga", 0.8333, 1.0, 0.1658], ["Ga", 0.6667, 0.1667, 0.1658], ["Ga", 0.8333, 0.5, 0.1658], ["Ga", 0.0, 0.8333, 0.1658], ["Ga", 1.0, 0.3333, 0.1658], ["N", 0.0, 0.5, 0.1794], ["N", 0.1667, 0.8333, 0.1794], ["N", 0.0, 0.0, 0.1794], ["N", 0.1667, 0.3333, 0.1794], ["N", 0.3333, 0.6667, 0.1794], ["N", 0.3333, 0.1667, 0.1794], ["N", 0.5, 0.5, 0.1794], ["N", 0.6667, 0.8333, 0.1794], ["N", 0.5, 0.0, 0.1794], ["N", 0.6667, 0.3333, 0.1794], ["N", 0.8333, 0.6667, 0.1794], ["N", 0.8333, 0.1667, 0.1794], ["Ga", 0.0, 0.5, 0.221], ["Ga", 0.1667, 0.8333, 0.221], ["Ga", 0.0, 0.0, 0.221], ["Ga", 0.1667, 0.3333, 0.221], ["Ga", 0.3333, 0.6667, 0.221], ["Ga", 0.3333, 0.1667, 0.221], ["Ga", 0.5, 0.5, 0.221], ["Ga", 0.6667, 0.8333, 0.221], ["Ga", 0.5, 0.0, 0.221], ["Ga", 0.6667, 0.3333, 0.221], ["Ga", 0.8333, 0.6667, 0.221], ["Ga", 0.8333, 0.1667, 0.221], ["N", 0.1667, 0.6667, 0.2347], ["N", 0.3333, 1.0, 0.2347], ["N", 0.1667, 0.1667, 0.2347], ["N", 0.3333, 0.5, 0.2347], ["N", 0.5, 0.8333, 0.2347], ["N", 0.5, 0.3333, 0.2347], ["N", 0.6667, 0.6667, 0.2347], ["N", 0.8333, 1.0, 0.2347], ["N", 0.6667, 0.1667, 0.2347], ["N", 0.8333, 0.5, 0.2347], ["N", 0.0, 0.8333, 0.2347], ["N", 1.0, 0.3333, 0.2347], ["H", 0.3333, 1.0, 0.2564], ["H", 0.1667, 0.1667, 0.2564], ["H", 0.3333, 0.5, 0.2564], ["H", 0.5, 0.8333, 0.2564], ["H", 0.6667, 0.6667, 0.2564], ["H", 0.6667, 0.1667, 0.2564], ["H", 0.8333, 0.5, 0.2564], ["H", 0.0, 0.8333, 0.2564], ["H", 1.0, 0.3333, 0.2564], ["Al", 0.741, 0.8333, 0.7741], ["O", 0.3942, 0.9327, 0.8104], ["Y", 0.4193, 0.1033, 0.781], ["Y", 0.4157, 0.8772, 0.7286], ["O", 0.1597, 0.2072, 0.8228], ["O", 0.613, 0.6558, 0.7837], ["Y", 0.4121, 0.0852, 0.6576], ["Y", 0.0784, 0.2288, 0.8668], ["Y", 0.8893, 0.4051, 0.7911], ["O", 0.8163, 0.34, 0.7489], ["O", 0.3473, 0.0296, 0.9044], ["O", 0.1824, 0.6008, 0.7174], ["O", 0.3814, 0.4871, 0.6948], ["O", 0.5012, 0.3424, 0.7937], ["Y", 0.6812, 0.4777, 0.6608], ["O", 0.8424, 0.6565, 0.9591], ["Y", 0.8575, 0.7155, 0.8162], ["O", 0.8893, 0.5324, 0.9148], ["O", 0.1863, 0.1747, 0.6998], ["O", 0.1903, 0.7353, 0.8512], ["O", 0.3392, 0.678, 0.6414], ["O", 0.3015, 0.1629, 0.6338], ["O", 0.1623, 0.3339, 0.6316], ["O", 0.1139, 0.16, 0.9081], ["O", 0.5129, 0.164, 0.8599], ["O", 0.9905, 0.2256, 0.7314], ["Y", 0.7776, 0.125, 0.7476], ["O", 0.5771, 0.6284, 0.8928], ["Y", 0.0439, 0.4132, 0.9295], ["O", 0.4847, 0.2768, 0.6856], ["O", 0.8622, 0.197, 0.6342], ["Y", 0.48, 0.7624, 0.8025], ["O", 0.643, 0.2415, 0.9148], ["Y", 0.3413, 0.4072, 0.8143], ["O", 0.5735, 0.8773, 0.8427], ["Y", 0.3026, 0.3433, 0.9341], ["Y", 0.5145, 0.7073, 0.9303], ["O", 0.7974, 0.5623, 0.7779], ["Y", 0.8172, 0.6612, 0.7255], ["O", 0.994, 0.9833, 0.9608], ["Y", 0.7304, 0.8432, 0.8691], ["O", 0.6504, 0.9256, 0.7719], ["O", 0.7047, 0.9037, 0.9092], ["Al", 0.0195, 0.3428, 0.6452], ["O", 0.5155, 0.0265, 0.9599], ["Al", 0.2256, 0.5703, 0.7537], ["O", 0.5393, 0.0973, 0.7454], ["O", 0.2844, 0.4535, 0.7642], ["O", 0.9106, 0.1908, 0.7886], ["Al", 0.617, 0.4974, 0.7749], ["O", 0.5054, 0.5082, 0.9561], ["O", 0.8409, 0.6595, 0.636], ["Al", 0.9971, 0.672, 0.943], ["Al", 0.6554, 0.1886, 0.9489], ["Al", 0.4843, 0.4726, 0.8745], ["O", 0.3099, 0.4072, 0.8639], ["Y", 0.0494, 0.0669, 0.7892], ["O", 0.546, 0.8625, 0.6946], ["Y", 0.3297, 0.8583, 0.9344], ["O", 0.8667, 0.0728, 0.8567], ["O", 0.0614, 0.8683, 0.8019], ["O", 0.3086, 0.1687, 0.9579], ["O", 0.3968, 0.7882, 0.8967], ["O", 0.8726, 0.8641, 0.7502], ["Al", 0.0251, 0.175, 0.699], ["Y", 0.1878, 0.7708, 0.7959], ["Y", 0.3411, 0.3548, 0.7322], ["O", 0.8624, 0.5148, 0.8329], ["O", 0.8211, 0.8973, 0.8079], ["Y", 0.9843, 0.6468, 0.8745], ["O", 0.3201, 0.5878, 0.8237], ["Y", 0.8344, 0.0121, 0.9428], ["O", 0.4825, 0.35, 0.8998], ["O", 0.0516, 0.4135, 0.8802], ["O", 0.0295, 0.546, 0.9611], ["Y", 0.6367, 0.3469, 0.8343], ["O", 0.6644, 0.3354, 0.9652], ["O", 0.3067, 0.9295, 0.6941], ["O", 0.2578, 0.908, 0.7561], ["O", 0.1295, 0.3234, 0.9604], ["O", 0.5785, 0.4518, 0.739], ["O", 0.1917, 0.859, 0.6378], ["Y", 0.8853, 0.8365, 0.6644], ["O", 0.6799, 0.2192, 0.8061], ["Y", 0.1486, 0.0014, 0.93], ["O", 0.7087, 0.6765, 0.6876], ["Y", 0.6813, 0.4747, 0.932], ["O", 0.0518, 0.3277, 0.6805], ["Y", 0.1694, 0.9762, 0.7227], ["O", 0.028, 0.505, 0.6384], ["O", 0.0964, 0.7836, 0.9128], ["Y", 0.6313, 0.2901, 0.7191], ["Y", 0.7096, 0.0379, 0.6662], ["O", 0.6305, 0.3009, 0.635], ["O", 0.8982, 0.0262, 0.682], ["O", 0.3615, 0.7159, 0.9606], ["O", 0.8142, 0.4849, 0.6995], ["Al", 0.4901, 0.1918, 0.8959], ["Y", 0.2652, 0.5843, 0.8714], ["O", 0.8755, 0.7579, 0.8617], ["Y", 0.3092, 0.3268, 0.6621], ["O", 0.6981, 0.8452, 0.6395], ["Y", 0.1899, 0.7114, 0.6662], ["O", 0.999, 0.8028, 0.6998], ["O", 0.1497, 0.8317, 0.9623], ["O", 0.2721, 0.5103, 0.9169], ["O", 0.8172, 0.1946, 0.958], ["O", 0.5033, 0.5011, 0.6386], ["O", 0.5587, 0.4917, 0.8408], ["O", 0.087, 0.5591, 0.7746], ["O", 0.533, 0.0075, 0.6368], ["O", 0.2441, 0.1458, 0.7596], ["Y", 0.7516, 0.0685, 0.8197], ["O", 0.7451, 0.1892, 0.7003], ["Y", 0.5131, 0.6792, 0.6706], ["Y", 0.9659, 0.4109, 0.7129], ["Y", 0.4006, 0.9244, 0.8599], ["O", 0.6698, 0.8358, 0.9631], ["O", 0.3581, 0.7344, 0.7648]]}, "structure_after_r2scan": {"lattice_angstrom": [[9.567, 5.524, 0.0], [-9.567, 5.524, 0.0], [0.0, 0.0, 46.999]], "sites_fractional": [["Ga", 0.0013, 0.5007, 0.5982], ["Ga", 0.1725, 0.8355, 0.5988], ["Ga", 0.0019, 0.0004, 0.589], ["Ga", 0.1692, 0.3336, 0.5934], ["Ga", 0.3341, 0.665, 0.601], ["Ga", 0.3332, 0.165, 0.5956], ["Ga", 0.4998, 0.4958, 0.5989], ["Ga", 0.6667, 0.8269, 0.6002], ["Ga", 0.5061, 0.9975, 0.5979], ["Ga", 0.6633, 0.3244, 0.5968], ["Ga", 0.8314, 0.6588, 0.5979], ["Ga", 0.8335, 0.1671, 0.5956], ["N", 0.169, 0.6669, 0.5849], ["N", 0.3379, 0.9988, 0.5837], ["N", 0.1677, 0.1658, 0.581], ["N", 0.3376, 0.503, 0.584], ["N", 0.5016, 0.8279, 0.585], ["N", 0.4988, 0.3323, 0.5829], ["N", 0.6669, 0.6632, 0.5844], ["N", 0.8312, 0.9959, 0.5837], ["N", 0.6672, 0.1617, 0.5821], ["N", 0.8338, 0.4951, 0.5837], ["N", 0.0014, 0.8307, 0.5844], ["N", 0.0008, 0.335, 0.5825], ["Ga", 0.1677, 0.6663, 0.5429], ["Ga", 0.3345, 0.9996, 0.5422], ["Ga", 0.1687, 0.1682, 0.5399], ["Ga", 0.3357, 0.5026, 0.5423], ["Ga", 0.4997, 0.8321, 0.5431], ["Ga", 0.5003, 0.3343, 0.5419], ["Ga", 0.6661, 0.6661, 0.5427], ["Ga", 0.8303, 0.999, 0.5413], ["Ga", 0.6658, 0.166, 0.5414], ["Ga", 0.8335, 0.4987, 0.5423], ["Ga", 0.0003, 0.8304, 0.5415], ["Ga", 0.9996, 0.3344, 0.5414], ["N", 0.0, 0.5, 0.5281], ["N", 0.1667, 0.8333, 0.5281], ["N", 0.0, 0.0, 0.5281], ["N", 0.1667, 0.3333, 0.5281], ["N", 0.3333, 0.6667, 0.5281], ["N", 0.3333, 0.1667, 0.5281], ["N", 0.5, 0.5, 0.5281], ["N", 0.6667, 0.8333, 0.5281], ["N", 0.5, 0.0, 0.5281], ["N", 0.6667, 0.3333, 0.5281], ["N", 0.8333, 0.6667, 0.5281], ["N", 0.8333, 0.1667, 0.5281], ["Ga", 0.0, 0.5, 0.4865], ["Ga", 0.1667, 0.8333, 0.4865], ["Ga", 0.0, 0.0, 0.4865], ["Ga", 0.1667, 0.3333, 0.4865], ["Ga", 0.3333, 0.6667, 0.4865], ["Ga", 0.3333, 0.1667, 0.4865], ["Ga", 0.5, 0.5, 0.4865], ["Ga", 0.6667, 0.8333, 0.4865], ["Ga", 0.5, 0.0, 0.4865], ["Ga", 0.6667, 0.3333, 0.4865], ["Ga", 0.8333, 0.6667, 0.4865], ["Ga", 0.8333, 0.1667, 0.4865], ["N", 0.1667, 0.6667, 0.4728], ["N", 0.3333, 1.0, 0.4728], ["N", 0.1667, 0.1667, 0.4728], ["N", 0.3333, 0.5, 0.4728], ["N", 0.5, 0.8333, 0.4728], ["N", 0.5, 0.3333, 0.4728], ["N", 0.6667, 0.6667, 0.4728], ["N", 0.8333, 1.0, 0.4728], ["N", 0.6667, 0.1667, 0.4728], ["N", 0.8333, 0.5, 0.4728], ["N", 0.0, 0.8333, 0.4728], ["N", 1.0, 0.3333, 0.4728], ["Ga", 0.1667, 0.6667, 0.4312], ["Ga", 0.3333, 1.0, 0.4312], ["Ga", 0.1667, 0.1667, 0.4312], ["Ga", 0.3333, 0.5, 0.4312], ["Ga", 0.5, 0.8333, 0.4312], ["Ga", 0.5, 0.3333, 0.4312], ["Ga", 0.6667, 0.6667, 0.4312], ["Ga", 0.8333, 1.0, 0.4312], ["Ga", 0.6667, 0.1667, 0.4312], ["Ga", 0.8333, 0.5, 0.4312], ["Ga", 0.0, 0.8333, 0.4312], ["Ga", 1.0, 0.3333, 0.4312], ["N", 0.0, 0.5, 0.4176], ["N", 0.1667, 0.8333, 0.4176], ["N", 0.0, 0.0, 0.4176], ["N", 0.1667, 0.3333, 0.4176], ["N", 0.3333, 0.6667, 0.4176], ["N", 0.3333, 0.1667, 0.4176], ["N", 0.5, 0.5, 0.4176], ["N", 0.6667, 0.8333, 0.4176], ["N", 0.5, 0.0, 0.4176], ["N", 0.6667, 0.3333, 0.4176], ["N", 0.8333, 0.6667, 0.4176], ["N", 0.8333, 0.1667, 0.4176], ["Ga", 0.0, 0.5, 0.3759], ["Ga", 0.1667, 0.8333, 0.3759], ["Ga", 0.0, 0.0, 0.3759], ["Ga", 0.1667, 0.3333, 0.3759], ["Ga", 0.3333, 0.6667, 0.3759], ["Ga", 0.3333, 0.1667, 0.3759], ["Ga", 0.5, 0.5, 0.3759], ["Ga", 0.6667, 0.8333, 0.3759], ["Ga", 0.5, 0.0, 0.3759], ["Ga", 0.6667, 0.3333, 0.3759], ["Ga", 0.8333, 0.6667, 0.3759], ["Ga", 0.8333, 0.1667, 0.3759], ["N", 0.1667, 0.6667, 0.3623], ["N", 0.3333, 1.0, 0.3623], ["N", 0.1667, 0.1667, 0.3623], ["N", 0.3333, 0.5, 0.3623], ["N", 0.5, 0.8333, 0.3623], ["N", 0.5, 0.3333, 0.3623], ["N", 0.6667, 0.6667, 0.3623], ["N", 0.8333, 1.0, 0.3623], ["N", 0.6667, 0.1667, 0.3623], ["N", 0.8333, 0.5, 0.3623], ["N", 0.0, 0.8333, 0.3623], ["N", 1.0, 0.3333, 0.3623], ["H", 0.3333, 1.0, 0.3406], ["H", 0.1667, 0.1667, 0.3406], ["H", 0.3333, 0.5, 0.3406], ["H", 0.5, 0.8333, 0.3406], ["H", 0.6667, 0.6667, 0.3406], ["H", 0.6667, 0.1667, 0.3406], ["H", 0.8333, 0.5, 0.3406], ["H", 0.0, 0.8333, 0.3406], ["H", 1.0, 0.3333, 0.3406], ["Ga", 0.0036, 0.5076, 0.0006], ["Ga", 0.1631, 0.8336, 0.0014], ["Ga", 0.9999, 0.9989, 0.0005], ["Ga", 0.1606, 0.332, 0.9995], ["Ga", 0.3349, 0.6724, 0.9988], ["Ga", 0.3285, 0.1663, 0.9974], ["Ga", 0.4997, 0.5024, 0.9968], ["Ga", 0.6643, 0.8352, 0.0007], ["Ga", 0.4983, 0.9996, 0.0006], ["Ga", 0.6656, 0.3372, 0.0042], ["Ga", 0.8332, 0.6686, 0.9985], ["Ga", 0.8323, 0.1732, 0.0001], ["N", 0.17, 0.6707, 0.0145], ["N", 0.3321, 0.0029, 0.013], ["N", 0.1649, 0.1676, 0.0135], ["N", 0.3326, 0.5014, 0.0116], ["N", 0.4996, 0.8361, 0.0146], ["N", 0.494, 0.3347, 0.0128], ["N", 0.6654, 0.6659, 0.0125], ["N", 0.8342, 0.0061, 0.0129], ["N", 0.6652, 0.167, 0.0145], ["N", 0.8354, 0.5046, 0.0143], ["N", 0.9959, 0.8319, 0.0144], ["N", 0.9974, 0.3373, 0.0135], ["Ga", 0.1679, 0.6673, 0.0554], ["Ga", 0.3333, 0.001, 0.0548], ["Ga", 0.1668, 0.1668, 0.0548], ["Ga", 0.3338, 0.5006, 0.054], ["Ga", 0.4996, 0.8334, 0.0554], ["Ga", 0.4973, 0.3335, 0.0547], ["Ga", 0.6664, 0.6657, 0.0544], ["Ga", 0.8337, 0.0011, 0.0548], ["Ga", 0.6666, 0.1657, 0.0557], ["Ga", 0.8348, 0.5019, 0.0555], ["Ga", 0.9989, 0.8327, 0.0554], ["Ga", 0.9997, 0.3339, 0.0551], ["N", 0.0, 0.5, 0.0689], ["N", 0.1667, 0.8333, 0.0689], ["N", 0.0, 0.0, 0.0689], ["N", 0.1667, 0.3333, 0.0689], ["N", 0.3333, 0.6667, 0.0689], ["N", 0.3333, 0.1667, 0.0689], ["N", 0.5, 0.5, 0.0689], ["N", 0.6667, 0.8333, 0.0689], ["N", 0.5, 0.0, 0.0689], ["N", 0.6667, 0.3333, 0.0689], ["N", 0.8333, 0.6667, 0.0689], ["N", 0.8333, 0.1667, 0.0689], ["Ga", 0.0, 0.5, 0.1105], ["Ga", 0.1667, 0.8333, 0.1105], ["Ga", 0.0, 0.0, 0.1105], ["Ga", 0.1667, 0.3333, 0.1105], ["Ga", 0.3333, 0.6667, 0.1105], ["Ga", 0.3333, 0.1667, 0.1105], ["Ga", 0.5, 0.5, 0.1105], ["Ga", 0.6667, 0.8333, 0.1105], ["Ga", 0.5, 0.0, 0.1105], ["Ga", 0.6667, 0.3333, 0.1105], ["Ga", 0.8333, 0.6667, 0.1105], ["Ga", 0.8333, 0.1667, 0.1105], ["N", 0.1667, 0.6667, 0.1241], ["N", 0.3333, 1.0, 0.1241], ["N", 0.1667, 0.1667, 0.1241], ["N", 0.3333, 0.5, 0.1241], ["N", 0.5, 0.8333, 0.1241], ["N", 0.5, 0.3333, 0.1241], ["N", 0.6667, 0.6667, 0.1241], ["N", 0.8333, 1.0, 0.1241], ["N", 0.6667, 0.1667, 0.1241], ["N", 0.8333, 0.5, 0.1241], ["N", 0.0, 0.8333, 0.1241], ["N", 1.0, 0.3333, 0.1241], ["Ga", 0.1667, 0.6667, 0.1658], ["Ga", 0.3333, 1.0, 0.1658], ["Ga", 0.1667, 0.1667, 0.1658], ["Ga", 0.3333, 0.5, 0.1658], ["Ga", 0.5, 0.8333, 0.1658], ["Ga", 0.5, 0.3333, 0.1658], ["Ga", 0.6667, 0.6667, 0.1658], ["Ga", 0.8333, 1.0, 0.1658], ["Ga", 0.6667, 0.1667, 0.1658], ["Ga", 0.8333, 0.5, 0.1658], ["Ga", 0.0, 0.8333, 0.1658], ["Ga", 1.0, 0.3333, 0.1658], ["N", 0.0, 0.5, 0.1794], ["N", 0.1667, 0.8333, 0.1794], ["N", 0.0, 0.0, 0.1794], ["N", 0.1667, 0.3333, 0.1794], ["N", 0.3333, 0.6667, 0.1794], ["N", 0.3333, 0.1667, 0.1794], ["N", 0.5, 0.5, 0.1794], ["N", 0.6667, 0.8333, 0.1794], ["N", 0.5, 0.0, 0.1794], ["N", 0.6667, 0.3333, 0.1794], ["N", 0.8333, 0.6667, 0.1794], ["N", 0.8333, 0.1667, 0.1794], ["Ga", 0.0, 0.5, 0.221], ["Ga", 0.1667, 0.8333, 0.221], ["Ga", 0.0, 0.0, 0.221], ["Ga", 0.1667, 0.3333, 0.221], ["Ga", 0.3333, 0.6667, 0.221], ["Ga", 0.3333, 0.1667, 0.221], ["Ga", 0.5, 0.5, 0.221], ["Ga", 0.6667, 0.8333, 0.221], ["Ga", 0.5, 0.0, 0.221], ["Ga", 0.6667, 0.3333, 0.221], ["Ga", 0.8333, 0.6667, 0.221], ["Ga", 0.8333, 0.1667, 0.221], ["N", 0.1667, 0.6667, 0.2347], ["N", 0.3333, 1.0, 0.2347], ["N", 0.1667, 0.1667, 0.2347], ["N", 0.3333, 0.5, 0.2347], ["N", 0.5, 0.8333, 0.2347], ["N", 0.5, 0.3333, 0.2347], ["N", 0.6667, 0.6667, 0.2347], ["N", 0.8333, 1.0, 0.2347], ["N", 0.6667, 0.1667, 0.2347], ["N", 0.8333, 0.5, 0.2347], ["N", 0.0, 0.8333, 0.2347], ["N", 1.0, 0.3333, 0.2347], ["H", 0.3333, 1.0, 0.2564], ["H", 0.1667, 0.1667, 0.2564], ["H", 0.3333, 0.5, 0.2564], ["H", 0.5, 0.8333, 0.2564], ["H", 0.6667, 0.6667, 0.2564], ["H", 0.6667, 0.1667, 0.2564], ["H", 0.8333, 0.5, 0.2564], ["H", 0.0, 0.8333, 0.2564], ["H", 1.0, 0.3333, 0.2564], ["Al", 0.7226, 0.8039, 0.7758], ["O", 0.3751, 0.9123, 0.8107], ["Y", 0.404, 0.0775, 0.7808], ["Y", 0.3903, 0.8469, 0.7287], ["O", 0.1336, 0.179, 0.8234], ["O", 0.5935, 0.6255, 0.7829], ["Y", 0.3855, 0.053, 0.6586], ["Y", 0.0599, 0.2127, 0.8671], ["Y", 0.8711, 0.3741, 0.791], ["O", 0.7992, 0.3105, 0.7486], ["O", 0.3362, 0.0264, 0.9061], ["O", 0.1653, 0.5754, 0.719], ["O", 0.3672, 0.4654, 0.6952], ["O", 0.4749, 0.31, 0.7944], ["Y", 0.6683, 0.4583, 0.6613], ["O", 0.8392, 0.6455, 0.9591], ["Y", 0.8309, 0.6747, 0.8178], ["O", 0.8874, 0.5143, 0.916], ["O", 0.1709, 0.1514, 0.6994], ["O", 0.1845, 0.7138, 0.8515], ["O", 0.3305, 0.6637, 0.641], ["O", 0.2935, 0.1466, 0.6335], ["O", 0.1545, 0.3195, 0.6318], ["O", 0.0872, 0.1439, 0.9098], ["O", 0.5004, 0.1465, 0.8607], ["O", 0.9759, 0.2021, 0.731], ["Y", 0.7611, 0.0953, 0.7469], ["O", 0.5218, 0.6177, 0.8858], ["Y", 0.0428, 0.4046, 0.9298], ["O", 0.4711, 0.2528, 0.6846], ["O", 0.8527, 0.1808, 0.6343], ["Y", 0.4624, 0.7363, 0.803], ["O", 0.6356, 0.225, 0.9152], ["Y", 0.3179, 0.3744, 0.8139], ["O", 0.5529, 0.857, 0.8426], ["Y", 0.2976, 0.3321, 0.9336], ["Y", 0.5097, 0.6971, 0.9302], ["O", 0.7692, 0.5198, 0.7801], ["Y", 0.7931, 0.6358, 0.7262], ["O", 0.9866, 0.9732, 0.9618], ["Y", 0.7159, 0.817, 0.8669], ["O", 0.6359, 0.8993, 0.773], ["O", 0.7155, 0.8647, 0.9089], ["Al", 0.01, 0.3261, 0.6451], ["O", 0.509, 0.0196, 0.9608], ["Al", 0.207, 0.5451, 0.7552], ["O", 0.5204, 0.0677, 0.7446], ["O", 0.2664, 0.4286, 0.7653], ["O", 0.8894, 0.1594, 0.7882], ["Al", 0.5922, 0.4639, 0.7754], ["O", 0.5032, 0.5006, 0.9555], ["O", 0.8301, 0.645, 0.6365], ["Al", 0.9939, 0.6603, 0.9429], ["Al", 0.6519, 0.1768, 0.9493], ["Al", 0.473, 0.4544, 0.8725], ["O", 0.2945, 0.3713, 0.8642], ["Y", 0.0269, 0.0318, 0.7907], ["O", 0.5264, 0.842, 0.6944], ["Y", 0.3257, 0.8524, 0.9349], ["O", 0.8473, 0.055, 0.857], ["O", 0.0361, 0.8346, 0.8039], ["O", 0.3002, 0.1599, 0.9582], ["O", 0.3943, 0.7851, 0.8979], ["O", 0.8576, 0.8378, 0.7527], ["Al", 0.0112, 0.1547, 0.6984], ["Y", 0.1689, 0.7465, 0.7972], ["Y", 0.3176, 0.3276, 0.7328], ["O", 0.8503, 0.482, 0.8336], ["O", 0.7936, 0.8599, 0.8107], ["Y", 0.9782, 0.6159, 0.8744], ["O", 0.3115, 0.5599, 0.8248], ["Y", 0.8389, 0.0059, 0.9399], ["O", 0.4888, 0.3484, 0.8997], ["O", 0.051, 0.4082, 0.8808], ["O", 0.0295, 0.5383, 0.9617], ["Y", 0.6213, 0.3214, 0.8335], ["O", 0.6633, 0.3247, 0.9656], ["O", 0.28, 0.8989, 0.6947], ["O", 0.2373, 0.8828, 0.7568], ["O", 0.1305, 0.3167, 0.9609], ["O", 0.5536, 0.4174, 0.7395], ["O", 0.1846, 0.8432, 0.6379], ["Y", 0.8658, 0.8151, 0.6656], ["O", 0.6572, 0.19, 0.8051], ["Y", 0.1379, 0.9877, 0.9303], ["O", 0.6887, 0.6544, 0.6884], ["Y", 0.6809, 0.4607, 0.9327], ["O", 0.039, 0.3086, 0.6805], ["Y", 0.1457, 0.95, 0.724], ["O", 0.0202, 0.4899, 0.6384], ["O", 0.0899, 0.7684, 0.9126], ["Y", 0.6141, 0.263, 0.7189], ["Y", 0.6942, 0.0191, 0.6657], ["O", 0.635, 0.2964, 0.6343], ["O", 0.8816, 0.0064, 0.682], ["O", 0.3592, 0.7092, 0.9607], ["O", 0.7958, 0.4629, 0.7006], ["Al", 0.4841, 0.1817, 0.8964], ["Y", 0.2764, 0.5728, 0.8725], ["O", 0.8508, 0.7153, 0.863], ["Y", 0.2997, 0.3072, 0.6624], ["O", 0.6837, 0.828, 0.6397], ["Y", 0.1766, 0.6888, 0.6654], ["O", 0.9739, 0.7793, 0.7013], ["O", 0.1438, 0.8239, 0.9624], ["O", 0.2679, 0.5006, 0.918], ["O", 0.8135, 0.1821, 0.9579], ["O", 0.492, 0.4849, 0.6388], ["O", 0.5551, 0.475, 0.8398], ["O", 0.0701, 0.5338, 0.7764], ["O", 0.5198, 0.9961, 0.6369], ["O", 0.2193, 0.1184, 0.7602], ["Y", 0.7306, 0.0423, 0.8195], ["O", 0.7314, 0.1673, 0.7], ["Y", 0.4971, 0.658, 0.6708], ["Y", 0.9483, 0.3867, 0.7131], ["Y", 0.3881, 0.9078, 0.86], ["O", 0.6649, 0.8423, 0.9624], ["O", 0.3387, 0.7101, 0.766]]}, "definitions": "The barrier for holes is the channel's valence edge less the insulator's, and that for electrons is the insulator's conduction edge less the channel's. By our own rule, the glass's valence edge passes over one filled level for every 20 anions, which in oxides usually puts it 0.2 to 0.7 eV under the highest, and with nitrogen can put it further. Its conduction edge passes over up to as many empty levels that are spread over fewer than ten atoms.", "run_times": ["r²SCAN and HSE06 on the channel's crystal (4 atoms): 11 s on 16 vCPUs (Intel Xeon).", "melt, quench and vibrations of the glass with PET-MAD, 6 runs (100 atoms): 1,628 to 1,835 s each on 4 vCPUs (AMD EPYC, Intel Xeon).", "r²SCAN relaxation of the glass in the DFT code, 6 runs (100 atoms): 88 to 340 s each on 16 vCPUs (AMD EPYC, Intel Xeon).", "levels of the glass in the DFT code, once with HSE06 and twice with dielectric-dependent PBE0, 6 runs (100 atoms): 212 to 380 s each on 16 vCPUs (AMD EPYC, Intel Xeon).", "melt and quench of the insulator on the channel with PET-MAD, 10 runs (287 atoms): 1,288 to 1,955 s each on 16 vCPUs (AMD EPYC).", "r²SCAN relaxation of the stack in the DFT code, 10 runs (377 atoms): 424 to 1,446 s each on 16 vCPUs (AMD EPYC, Intel Xeon)."]}